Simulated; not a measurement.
{"formula": "Li3Ho2ErSe6", "space_group": "C2/m", "property": "refractive index and optical absorption", "method": {"name": "r²SCAN by independent particles, moved to HSE06's gap, without excitons, local fields, phonons or spin–orbit coupling", "program": "our DFT code", "known_error": "We have no test with 4f electrons held in the core, and in our tests on 54 other crystals with direct gaps over 1.2 eV, it missed the refractive index measured below the gap by 3% on average."}, "notes": ["The 4f electrons of Ho and Er are held in the core, so every transition from or to them is missing, and the real crystal can absorb light below these onsets.", "The onsets share the error of HSE06's gap. In our tests on six semiconductors with 4f electrons in the core, HSE06's gap was narrower than the measured one, mostly an edge of absorption, by 0.35 eV on average and by up to 0.6.", "Coordinates of k are in the reciprocal axes of the conventional cell.", "The remaining notes are on the crystal's structure and ground state.", "Ho and Er are calculated as trivalent, with their 4f electrons held in the core, so those moments and levels are left out. Their PAW files are pslibrary's, regenerated with an added f projector that was set by agreement with VASP.", "The gap in r²SCAN is usually too narrow, but the 4f levels that are left out, above all Pr's and Tb's, can really lie inside a wide gap, and make the real one narrower still."], "caution": "Some of these results are doubtful; see the notes after them.", "structure": {"cell": {"a": 6.98, "b": 12.088, "c": 6.884, "beta": 109.72}, "sites": [["Li", "2a", 0, 0, 0], ["Li", "4g", 0, 0.3337, 0], ["Ho", "4h", 0, 0.1667, 0.5], ["Er", "2d", 0, 0.5, 0.5], ["Se", "4i", 0.2509, 0, 0.7499], ["Se", "8j", 0.2506, 0.1661, 0.2499]], "relaxed_in": "r²SCAN", "starting_structure": "a calculated one from the Alexandria database"}, "values": {"refractive_index_at_long_wavelengths": 2.46, "electronic_permittivity": 6.07, "refractive_index_at_589_nm": 2.63, "refractive_index_at_589_nm_by_polarisation": {"perpendicular to the ab plane": 2.53, "along b": 2.68, "along a": 2.68}, "birefringence_at_long_wavelengths": 0.109, "birefringence_at_589_nm": 0.149, "abbe_number": null, "onset_of_direct_absorption_at_1_per_μm_eV": 3.58, "onset_above_band_gap_eV": 1.18, "onset_of_direct_absorption_at_10_per_μm_eV": 3.63, "direct_absorption_at_589_nm_per_μm": 0, "efficiency_of_an_ideal_solar_cell_0.5_μm_thick_by_direct_absorption_percent": 0.6}, "ground_state": {"method": "r²SCAN", "program": "our DFT code", "energy_above_hull_meV_per_atom": 0, "magnetic_order_without_4f_moments": "none"}, "notes_on_the_results": {"notes": ["Every transition is moved up by 0.43 eV, which makes the least direct gap 3.00 eV, as in HSE06. The band gap in HSE06 is 2.40 eV, and without phonons nothing is absorbed between the two.", "The transition across r²SCAN's least direct gap, at a point near k = (0.01, 0.75, 0), is forbidden or nearly so: its Kane energy 2|p|²/m is under 0.01 eV. The first transition at that point whose mean Kane energy is 1 eV or more lies 0.71 eV higher.", "Direct absorption that is under 1 per μm, but can still matter in a thick piece, begins at the least direct gap of 3.00 eV.", "The polarisations' onsets lie close together: their spread, from where one reaches 1 per μm to where all do, is 0.02 eV.", "Up to 10 eV, the mean ε₂, smoothed by 0.1 eV, has peaks of 13 at 4.1 eV and 11 at 7.1 eV.", "The mean index rises by 0.1440 from 656 to 486 nm, for an Abbe number of 11.3, which doesn't count, since with phonons the crystal would absorb some of that light across its indirect gap.", "Sunlight (AM1.5G) offers 7.4 mA/cm² above the band gap of 2.40 eV, of which a film 500 nm thick on a mirror, with no reflection at its front, absorbs 0.3 by direct transitions. With only the radiative loss of a perfect absorber with that gap, a film's efficiency would be 0.6%. With so indirect a gap a real film also absorbs with a phonon's help, as silicon does, and could be far more efficient."]}, "run_times": {"this_property": ["Our DFT code, HSE06 single point with band energies (12 atoms, 36 k-points, bands at 3 k-points): 2.3 min on 16 vCPUs (Intel Xeon).", "Our DFT code, r²SCAN single point with independent-particle optics (12 atoms, 4×4×4 k-mesh, 136 bands, k·p interpolation between the k-points): 2.7 min on 4 vCPUs (Intel Xeon).", "Our DFT code, r²SCAN single point with independent-particle optics (12 atoms, 4×4×4 k-mesh, 1 k-point for the optics, 39 empty bands): 48 s on 4 vCPUs (Intel Xeon).", "Together these used 51 vCPU-minutes."]}}